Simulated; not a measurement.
{"property": "binding energies and charge levels of a defect pair", "host": "β-Ga₂O₃", "formula": "Ga2O3", "space_group": "C2/m", "defect": "Fe on a site of Ga next to S on a site of O", "symbol": "Fe_Ga–S_O", "method": "The defects' values and the gaps are calculated by DFT, and not measured. The main ones are the hybrid HSE06's, with PBE0's and r²SCAN's beside them where those were obtained. The program is the DFT code, a plane-wave PAW code, at 420 eV, with one mean-value k-point in each supercell. In every functional the cell is held at r²SCAN's lattice, and the host's sites and the distances between them are r²SCAN's. At each charge r²SCAN relaxed many starts in the small cell (sites, bonds made or broken, spins and random moves), and the best of those in the main cell. HSE06 then relaxed the best few at the charges that might be stable, with further starts where a carrier might settle on one atom. PBE0, whose gap is wider, relaxed HSE06's lowest states again. Charged cells have Kumagai and Oba's correction (Phys. Rev. B 89, 195205), by our own code, with the static permittivity. Band edges are the perfect crystal's in the same functional, a hybrid's from a coarse mesh plus r²SCAN's change to a fine one, and they aren't shifted to the measured gap. As a check of the size, r²SCAN's lowest structures were relaxed again in the large cell. There is no spin–orbit coupling, dispersion term or vibrational energy. Each run's spin is collinear and fixed. Open shells with no net spin were tried only on dangling bonds in a covalent crystal, or where some moments had turned over by themselves. Holes on separate anions were mostly tried only with parallel spins, so their net spin is undecided.", "known_error": "Against 60 measured levels of pairs, most of them in Si and none a deep one in an oxide, this method's HSE06 missed by 0.09 eV on average and by at most 0.42, so close levels or spins may be in the wrong order, and 14 of the 60 came out metastable or at or beyond a band's edge. Against 18 measured binding energies HSE06 missed by 0.21 eV on average and by at most 0.74, nearly always binding too strongly. Other functionals' values weren't checked against measurements. Levels in wide-gap oxides and nitrides are probably less sure, since they move with the share of exact exchange. The large cell moved about 95% of r²SCAN's levels and bindings by 0.09 eV or less, though it tends to move a layered host's further. Searching 61 defects again, with three times the random moves, found a lower state in HSE06 for 5 of them, by 0.2 to 0.5 eV, and at 7 of 183 stable charges.", "definitions": "The two parts are nearest neighbours of their kinds of site, and an interstitial lies beside its partner or on an atom beside it. A binding energy is the separate parts' energy less the pair's, so it's positive where they attract. At a fixed charge the parts share it in the cheapest way that their counted states allow, which may leave a hole (h⁺) or an electron (e⁻) to the crystal. At a given Fermi level each has its own stable charge, and electrons come and go at that level. A neutral defect is the lowest of its neutral state and its charged ones with their carriers given to the crystal, at the band's edge or self-trapped. Each charge has the lowest sites, shape and spin that were found for it, so a level may join states on unlike sites. Levels are thermodynamic. Stable charges, structures and unlabelled values are HSE06's. A level at or just beyond an edge is of a localised state, and may lie inside the real gap, above all where HSE06's is too narrow. Another functional's values are for the same charges, from its own valence band, and may lie outside its own gap. They're left out where no such state was obtained in it, or its lowest isn't counted. A state isn't counted if a carrier has over 30% of its weight spread on the far half of the atoms, so shallow, hydrogen-like levels are missing, and such a donor or acceptor shows as charged across the gap. Nor is one in which the host breaks down at an extreme charge, by joining its anions with more holes than the parts bring or by further atoms leaving their sites, though most that have a milder charge's shape do count, as do most pairs with v_O at +2. Such states weren't searched in full. A state's energy is its cell's less the perfect cell's, with its electrons exchanged at the valence band's top and no reservoir for its atoms. Its nearest atoms are in Å from its middle. An atom's moment is the spin in its share of the cell, which can be a neighbour's dangling bond's. A small v is a vacancy.", "notes_with_values_in_HSE06_unless_they_name_another_method": ["Some of these results are doubtful; see the notes after them."], "band_gap_eV": {"HSE06": 4.18, "PBE0": 4.9, "r2SCAN": 3.03}, "binding_energies": {"at_fixed_charge": [{"reaction": "Fe_Ga(+1) + S_O(+4) + h⁺ → Fe_Ga–S_O(+6)", "doubt": "Undecided, since in HSE06 it would move by -0.4 eV with the rearranged states that aren't counted.", "binding_eV": {"HSE06": 0.47}}, {"reaction": "Fe_Ga(+1) + S_O(+4) → Fe_Ga–S_O(+5)", "binding_eV": {"HSE06": 0.25, "PBE0": 0.25, "r2SCAN": -0.71, "r2SCAN_in_the_large_cell": -0.77}}, {"reaction": "Fe_Ga(0) + S_O(+4) → Fe_Ga–S_O(+4)", "binding_eV": {"HSE06": 0.06, "PBE0": 0.06, "r2SCAN": 0.24, "r2SCAN_in_the_large_cell": 0.25}}, {"reaction": "Fe_Ga(0) + S_O(+2) → Fe_Ga–S_O(+2)", "binding_eV": {"HSE06": 0.07, "PBE0": 0.07, "r2SCAN": 0.15, "r2SCAN_in_the_large_cell": 0.16}}, {"reaction": "Fe_Ga(0) + S_O(0) → Fe_Ga–S_O(0)", "binding_eV": {"HSE06": 0.0, "PBE0": 0.0, "r2SCAN": 0.04, "r2SCAN_in_the_large_cell": 0.05}}, {"reaction": "Fe_Ga(-1) + S_O(0) → Fe_Ga–S_O(-1)", "binding_eV": {"HSE06": 0.18, "PBE0": 0.18, "r2SCAN": 0.21, "r2SCAN_in_the_large_cell": 0.19}}], "by_fermi_level_in_HSE06": [{"fermi_level": "the host's own trapped hole's", "reaction": "Fe_Ga(+1) + S_O(+4) → Fe_Ga–S_O(+6) + e⁻", "doubt": "Undecided, since in HSE06 it would move by -0.8 eV with the rearranged states that aren't counted.", "binding_eV": {"HSE06": 0.47}}, {"fermi_level": "mid-gap", "reaction": "Fe_Ga(0) + S_O(0) → Fe_Ga–S_O(0)", "binding_eV": {"HSE06": 0.0}}, {"fermi_level": "the conduction band's bottom", "reaction": "Fe_Ga(-1) + S_O(0) → Fe_Ga–S_O(-1)", "binding_eV": {"HSE06": 0.18}}], "between_neutral_defects_in_HSE06": {"binding_eV": {"HSE06": 0.0}, "with_their_carriers_in_the_crystal": []}}, "stable_charges_in_HSE06": [6, 5, 4, 2, 0, -1], "charge_transition_levels": [{"transition": "(+6/+5)", "above_valence_band_eV": {"HSE06": 0.46, "PBE0": 0.84, "r2SCAN": -0.21, "r2SCAN_in_the_large_cell": -0.19}, "below_conduction_band_in_HSE06_eV": 3.72}, {"transition": "(+5/+4)", "above_valence_band_eV": {"HSE06": 0.83, "PBE0": 1.21, "r2SCAN": -0.37, "r2SCAN_in_the_large_cell": -0.43}, "below_conduction_band_in_HSE06_eV": 3.35}, {"transition": "(+4/+2)", "above_valence_band_eV": {"HSE06": 1.18, "PBE0": 1.56, "r2SCAN": 0.3, "r2SCAN_in_the_large_cell": 0.3}, "below_conduction_band_in_HSE06_eV": 3.01}, {"transition": "(+2/0)", "above_valence_band_eV": {"HSE06": 1.58, "PBE0": 1.97, "r2SCAN": 0.69, "r2SCAN_in_the_large_cell": 0.7}, "below_conduction_band_in_HSE06_eV": 2.6}, {"transition": "(0/-1)", "above_valence_band_eV": {"HSE06": 3.61, "PBE0": 3.99, "r2SCAN": 3.03, "r2SCAN_in_the_large_cell": 3.04}, "below_conduction_band_in_HSE06_eV": 0.57}], "levels_of_metastable_charges_between": [{"transition": "(+4/+3)", "above_valence_band_eV": {"HSE06": 1.64, "r2SCAN": 0.35}, "below_conduction_band_in_HSE06_eV": 2.54}, {"transition": "(+3/+2)", "above_valence_band_eV": {"HSE06": 0.71, "r2SCAN": 0.24}, "below_conduction_band_in_HSE06_eV": 3.47}, {"transition": "(+2/+1)", "above_valence_band_eV": {"HSE06": 1.79, "r2SCAN": 0.37}, "below_conduction_band_in_HSE06_eV": 2.39}, {"transition": "(+1/0)", "above_valence_band_eV": {"HSE06": 1.38, "r2SCAN": 1.01}, "below_conduction_band_in_HSE06_eV": 2.8}], "parts_alone": {"Fe_Ga": {"stable_charges_in_HSE06": [1, 0, -1], "charge_transition_levels": [{"transition": "(+1/0)", "above_valence_band_eV": {"HSE06": 0.64, "PBE0": 1.02, "r2SCAN": 0.58, "r2SCAN_in_the_large_cell": 0.58}, "below_conduction_band_in_HSE06_eV": 3.54}, {"transition": "(0/-1)", "above_valence_band_eV": {"HSE06": 3.79, "PBE0": 4.17, "r2SCAN": 3.19, "r2SCAN_in_the_large_cell": 3.18}, "below_conduction_band_in_HSE06_eV": 0.39}]}, "S_O": {"stable_charges_in_HSE06": [4, 2, 0], "charge_transition_levels": [{"transition": "(+4/+2)", "above_valence_band_eV": {"HSE06": 1.18, "PBE0": 1.57, "r2SCAN": 0.25, "r2SCAN_in_the_large_cell": 0.26}, "below_conduction_band_in_HSE06_eV": 3.0}, {"transition": "(+2/0)", "above_valence_band_eV": {"HSE06": 1.55, "PBE0": 1.94, "r2SCAN": 0.64, "r2SCAN_in_the_large_cell": 0.64}, "below_conduction_band_in_HSE06_eV": 2.63}], "levels_of_metastable_charges_between": [{"transition": "(+4/+3)", "above_valence_band_eV": {"HSE06": 1.83, "r2SCAN": 0.7}, "below_conduction_band_in_HSE06_eV": 2.35}, {"transition": "(+3/+2)", "above_valence_band_eV": {"HSE06": 0.53, "r2SCAN": -0.2}, "below_conduction_band_in_HSE06_eV": 3.65}, {"transition": "(+2/+1)", "above_valence_band_eV": {"HSE06": 2.06, "PBE0": 2.45, "r2SCAN": 0.9, "r2SCAN_in_the_large_cell": 0.9}, "below_conduction_band_in_HSE06_eV": 2.13}, {"transition": "(+1/0)", "above_valence_band_eV": {"HSE06": 1.05, "PBE0": 1.43, "r2SCAN": 0.38, "r2SCAN_in_the_large_cell": 0.38}, "below_conduction_band_in_HSE06_eV": 3.14}]}}, "states": [{"method": "HSE06", "charge": 6, "stable_for_fermi_levels_eV": [0.0, 0.46], "net_spin_μB": 5, "structure": "One Fe lies between the sites, with 4 O at 1.77 to 1.94 Å, 1 Ga at 2.50 Å and 1 S at 2.79 Å. One S lies between the sites, with 3 O at 1.50 to 1.55 Å, 1 Ga at 2.62 Å and 1 Fe at 2.79 Å. A 4-fold site of Ga is empty, 1.50 Å from the Fe and 1.60 Å from the S. A 3-fold site of O is empty, 2.24 Å from the Fe and 2.29 Å from the S. The two empty sites are 1.84 Å apart. Those two atoms are 2.79 Å apart. Of the host's other atoms, these have drawn together: Ga–O from 3.29 to 2.07 Å. Of the host's other atoms, these have drawn apart: Ga–O from 1.94 to 2.62 Å and Ga–O from 1.94 to 2.55 Å. Its largest moments, in μB, are 4.15 on Fe, 0.32 on O, 0.17 on O and 0.15 on O.", "energy_eV": {"HSE06": -1036.402}, "of_which_Kumagai_Oba_correction_eV": 5.417, "nearest_atoms": ["Fe 0.90 -0.93 -0.68", "S -1.41 0.50 -0.06", "O -1.61 -0.37 1.15", "O -0.88 -0.38 -1.21", "O -2.88 0.78 -0.48", "O 0.80 -2.13 0.61", "O 2.74 -0.46 -0.34", "O 1.53 -1.91 -2.22", "Ga 2.89 1.02 0.98", "O 1.47 0.89 -2.21", "Ga 2.78 -0.42 -2.24", "O 0.15 0.98 3.05", "Ga -0.93 3.08 0.02", "O -1.71 2.52 1.62", "O 2.84 2.43 -0.26", "O -0.70 2.51 -1.69"], "next_state_found": {"method": "HSE06", "higher_by_eV": {"HSE06": 0.03}, "net_spin_μB": 5, "structure": "One S lies between the sites, with 3 O at 1.48 to 1.56 Å and 1 Ga at 2.62 Å. One Fe lies between the sites, with 4 O at 1.77 to 1.96 Å and 1 Ga at 2.49 Å. A 4-fold site of Ga is empty, 1.57 Å from the S and 1.49 Å from the Fe. A 3-fold site of O is empty, 2.29 Å from the S and 2.16 Å from the Fe. The two empty sites are 1.84 Å apart. Those two atoms are 2.84 Å apart. Of the host's other atoms, these have drawn together: Ga–O from 3.29 to 2.07 Å. Of the host's other atoms, these have drawn apart: Ga–O from 1.94 to 2.56 Å, O–Ga from 2.08 to 2.80 Å and Ga–O from 2.01 to 2.61 Å. Its largest moments, in μB, are 4.16 on Fe, 0.31 on O, 0.17 on O and 0.15 on O."}}, {"method": "HSE06", "charge": 5, "stable_for_fermi_levels_eV": [0.46, 0.83], "net_spin_μB": 4, "structure": "One Fe lies between the sites, with 5 O at 1.84 to 2.29 Å, 1 Ga at 2.51 Å and 1 S at 2.56 Å. One S lies between the sites, with 3 O at 1.51 to 1.57 Å, 1 Fe at 2.56 Å and 1 Ga at 2.66 Å. A 4-fold site of Ga is empty, 1.32 Å from the Fe and 1.60 Å from the S. A 3-fold site of O is empty, 1.95 Å from the Fe and 2.34 Å from the S. The two empty sites are 1.84 Å apart. Those two atoms are 2.56 Å apart. Of the host's other atoms, these have drawn together: Ga–O from 3.29 to 2.08 Å. Of the host's other atoms, these have drawn apart: Ga–O from 1.94 to 2.54 Å. Its largest moments, in μB, are 3.62 on Fe and 0.14 on O.", "energy_eV": {"HSE06": -1035.941}, "of_which_Kumagai_Oba_correction_eV": 3.792, "nearest_atoms": ["Fe 0.85 -0.71 -0.57", "S -1.41 0.40 -0.13", "O -1.63 -0.44 1.09", "O -1.02 -0.45 -1.34", "O -2.90 0.78 -0.47", "O 0.85 -2.14 0.58", "O 2.89 -0.54 -0.33", "Ga 2.95 0.93 0.93", "O 1.53 -2.01 -2.25", "O 1.47 0.80 -2.18", "Ga 2.76 -0.58 -2.20", "O 0.18 0.91 3.02", "Ga -0.91 3.01 0.00", "O 2.87 2.37 -0.28", "O -1.68 2.44 1.59", "O -0.68 2.45 -1.71"], "next_state_found": {"method": "HSE06", "higher_by_eV": {"HSE06": 0.05}, "net_spin_μB": 4, "structure": "One S lies between the sites, with 3 O at 1.48 to 1.57 Å, 1 Fe at 2.66 Å and 1 Ga at 2.66 Å. One Fe lies between the sites, with 5 O at 1.84 to 2.22 Å, 1 Ga at 2.48 Å and 1 S at 2.66 Å. A 4-fold site of Ga is empty, 1.58 Å from the S and 1.36 Å from the Fe. A 3-fold site of O is empty, 2.33 Å from the S and 1.86 Å from the Fe. The two empty sites are 1.84 Å apart. Those two atoms are 2.66 Å apart. Of the host's other atoms, these have drawn together: Ga–O from 3.29 to 2.08 Å. Of the host's other atoms, these have drawn apart: O–Ga from 2.08 to 2.74 Å. Its largest moments, in μB, are 3.63 on Fe and 0.13 on O."}}, {"method": "HSE06", "charge": 4, "stable_for_fermi_levels_eV": [0.83, 1.18], "net_spin_μB": 5, "structure": "One Fe lies 0.76 Å from a 4-fold site of Ga, with 3 O at 1.82 to 1.88 Å and 1 S at 2.47 Å. One S lies between the sites, with 2 O at 1.59 Å and 1 Fe at 2.47 Å. A 3-fold site of O is empty, 2.60 Å from the Fe and 1.18 Å from the S. Those two atoms are 2.47 Å apart. Of the host's other atoms, these have drawn apart: Ga–O from 1.94 to 2.73 Å and Ga–O from 1.94 to 2.74 Å. Its largest moments, in μB, are 4.13 on Fe, 0.21 on O, 0.21 on O, 0.14 on O and 0.13 on S.", "energy_eV": {"HSE06": -1035.107}, "of_which_Kumagai_Oba_correction_eV": 2.574, "nearest_atoms": ["Fe 0.76 0.00 1.46", "S -0.87 0.00 -0.40", "O -1.87 1.20 -0.13", "O -1.88 -1.20 -0.12", "O 1.59 -1.54 0.95", "O 1.59 1.54 0.96", "O -0.95 0.01 2.24", "Ga 0.55 1.68 -2.48", "Ga 0.56 -1.69 -2.47", "O 0.66 -0.01 -3.57", "O 0.98 -1.47 3.66", "O 0.99 1.46 3.67"], "next_state_found": {"method": "HSE06", "higher_by_eV": {"HSE06": 0.14}, "net_spin_μB": 5, "structure": "One Fe lies between the sites, with 6 O at 1.82 to 2.37 Å, 1 Ga at 2.58 Å and 1 S at 2.72 Å. One S lies 0.87 Å from a 3-fold site of O, with 2 O at 1.60 to 1.61 Å, 1 Ga at 2.44 Å and 1 Fe at 2.72 Å. A 4-fold site of Ga is empty, 1.27 Å from the Fe and 1.48 Å from the S. Those two atoms are 2.72 Å apart. Of the host's other atoms, these have drawn apart: Ga–O from 1.94 to 2.94 Å and O–Ga from 1.94 to 3.06 Å. Its largest moments, in μB, are 4.20 on Fe, 0.23 on O and 0.15 on O."}}, {"method": "HSE06", "charge": 3, "stable_for_fermi_levels_eV": null, "net_spin_μB": 4, "structure": "One Fe lies on a 6-fold site of Ga, with 5 O at 1.90 to 2.09 Å and 1 S at 2.46 Å. One S lies 0.84 Å from a 3-fold site of O, with 1 O at 1.58 Å, 1 Ga at 2.35 Å and 1 Fe at 2.46 Å. Those two atoms are 2.46 Å apart. Of the host's other atoms, these have drawn apart: O–Ga from 1.94 to 2.85 Å. Its largest moments, in μB, are 4.12 on Fe, -0.46 on S, 0.14 on O, -0.13 on O, 0.13 on O and 0.10 on O. With opposed moments it may be a broken-symmetry stand-in, in which case the true spin state and the gaps to other spins may differ.", "energy_eV": {"HSE06": -1033.468}, "of_which_Kumagai_Oba_correction_eV": 1.55}, {"method": "HSE06", "charge": 2, "stable_for_fermi_levels_eV": [1.18, 1.58], "net_spin_μB": 5, "structure": "One S lies 0.65 Å from a 3-fold site of O, with 1 O at 1.66 Å, 2 Ga at 2.25 to 2.37 Å and 1 Fe at 2.63 Å. One Fe lies on a 6-fold site of Ga, with 5 O at 1.94 to 2.10 Å and 1 S at 2.63 Å. Those two atoms are 2.63 Å apart. Of the host's other atoms, these have drawn apart: Ga–O from 1.94 to 2.97 Å. Its largest moments, in μB, are 4.25 on Fe, 0.15 on O, 0.14 on O, 0.12 on O and 0.10 on O.", "energy_eV": {"HSE06": -1032.757}, "of_which_Kumagai_Oba_correction_eV": 0.758, "nearest_atoms": ["S 0.44 -0.95 -0.80", "Fe -0.44 0.95 0.80", "O 1.84 -1.71 -1.29", "O -0.08 2.34 -0.49", "O -2.29 0.76 0.26", "O -0.60 2.38 2.12", "O 1.49 0.83 1.39", "O -0.60 -0.74 2.04", "Ga -0.73 -0.75 -2.72", "Ga -0.50 -2.40 0.82"], "next_state_found": {"method": "HSE06", "higher_by_eV": {"HSE06": 0.05}, "net_spin_μB": 5, "structure": "One Fe lies on a 6-fold site of Ga, with 5 O at 1.91 to 2.13 Å and 1 S at 2.39 Å. One S lies 0.73 Å from a 3-fold site of O, with 1 O at 1.67 Å, 1 Ga at 2.25 Å and 1 Fe at 2.39 Å. Those two atoms are 2.39 Å apart. Of the host's other atoms, these have drawn apart: O–Ga from 1.94 to 2.87 Å. Its largest moments, in μB, are 4.23 on Fe, 0.15 on O, 0.14 on O, 0.12 on O and 0.10 on S."}}, {"method": "HSE06", "charge": 1, "stable_for_fermi_levels_eV": null, "net_spin_μB": 4, "structure": "One S lies 0.47 Å from a 3-fold site of O, with 2 Ga at 2.24 to 2.35 Å, 1 Fe at 2.33 Å and 5 O at 2.64 to 2.88 Å. One Fe lies on a 6-fold site of Ga, with 5 O at 1.92 to 2.10 Å and 1 S at 2.33 Å. Those two atoms are 2.33 Å apart. Its largest moments, in μB, are 4.03 on Fe, -0.41 on S, -0.15 on O, 0.12 on O, 0.11 on O and 0.10 on O. With opposed moments it may be a broken-symmetry stand-in, in which case the true spin state and the gaps to other spins may differ.", "energy_eV": {"HSE06": -1030.968}, "of_which_Kumagai_Oba_correction_eV": 0.241}, {"method": "HSE06", "charge": 0, "stable_for_fermi_levels_eV": [1.58, 3.61], "net_spin_μB": 5, "structure": "One Fe lies on a 6-fold site of Ga, with 5 O at 1.94 to 2.15 Å and 1 S at 2.31 Å. One S lies 0.45 Å from a 3-fold site of O, with 2 Ga at 2.18 to 2.28 Å, 1 Fe at 2.31 Å and 1 O at 2.82 Å. Those two atoms are 2.31 Å apart. Its largest moments, in μB, are 4.24 on Fe, 0.14 on O, 0.13 on S, 0.12 on O and 0.10 on O.", "energy_eV": {"HSE06": -1029.587}, "of_which_Kumagai_Oba_correction_eV": 0, "nearest_atoms": ["Fe -0.42 0.82 0.69", "S 0.42 -0.82 -0.69", "O -2.30 0.71 0.23", "O -0.03 2.29 -0.57", "O -0.53 2.30 2.05", "O 1.57 0.77 1.36", "O -0.52 -0.84 2.05", "Ga -0.57 -0.81 -2.63", "Ga -0.40 -2.44 0.70"], "next_state_found": {"method": "HSE06", "higher_by_eV": {"HSE06": 0.21}, "net_spin_μB": 5, "structure": "One Fe lies 0.40 Å from a 4-fold site of Ga, with 3 O at 1.84 to 1.87 Å and 1 S at 2.22 Å. One S lies 0.40 Å from a 3-fold site of O, with 1 Fe at 2.22 Å, 2 Ga at 2.28 to 2.29 Å and 5 O at 2.86 to 2.90 Å. Those two atoms are 2.22 Å apart. Its largest moments, in μB, are 4.12 on Fe, 0.19 on O, 0.19 on O, 0.18 on S and 0.16 on O."}}, {"method": "HSE06", "charge": -1, "stable_for_fermi_levels_eV": [3.61, 4.18], "net_spin_μB": 4, "structure": "One Fe lies on a 6-fold site of Ga, with 5 O at 1.99 to 2.25 Å and 1 S at 2.31 Å. One S lies 0.47 Å from a 3-fold site of O, with 2 Ga at 2.16 to 2.26 Å and 1 Fe at 2.31 Å. Those two atoms are 2.31 Å apart. Its largest moments, in μB, are 3.64 on Fe.", "energy_eV": {"HSE06": -1025.974}, "of_which_Kumagai_Oba_correction_eV": 0.061, "nearest_atoms": ["Fe -0.43 0.83 0.68", "S 0.43 -0.83 -0.68", "O -2.36 0.75 0.22", "O 0.04 2.41 -0.61", "O -0.53 2.42 2.06", "O 1.59 0.79 1.40", "Ga -0.56 -0.78 -2.59", "O -0.53 -0.91 2.09", "Ga -0.42 -2.40 0.72"], "next_state_found": {"method": "HSE06", "higher_by_eV": {"HSE06": 0.22}, "net_spin_μB": 4, "structure": "One Fe lies 0.44 Å from a 4-fold site of Ga, with 3 O at 1.88 to 2.01 Å and 1 S at 2.28 Å. One S lies 0.43 Å from a 3-fold site of O, with 2 Ga at 2.26 Å, 1 Fe at 2.28 Å and 4 O at 2.86 to 2.88 Å. Those two atoms are 2.28 Å apart. Its largest moments, in μB, are 3.60 on Fe, 0.10 on O and 0.10 on O."}}], "search": {"charges_tried": [-2, -1, 0, 1, 2, 3, 4, 5, 6, 7, 8], "r2SCAN_relaxations_in_the_small_cell": 764, "r2SCAN_relaxations_in_the_main_cell": 106, "HSE06_relaxations": 52}, "host_crystal": {"lattice": "relaxed in r²SCAN", "primitive_cell_Å": ["0.0000 3.0389 0.0000", "-1.3883 0.0000 5.6397", "6.1273 -1.5195 0.0024"], "atoms_Å": ["Ga 0.7000 0.0000 1.6630", "Ga 4.0390 1.5195 3.9792", "Ga 3.9246 0.0000 1.0480", "Ga 0.8144 1.5195 4.5941", "O 1.1667 0.0000 3.4363", "O 3.5723 1.5195 2.2059", "O 2.0360 0.0000 0.3591", "O 2.7030 1.5195 5.2830", "O 5.0319 0.0000 4.2674", "O -0.2929 1.5195 1.3748"], "static_permittivity_in_r2SCAN_xx_yy_zz": [10.2, 10.4, 12.2], "supercells": {"small": {"atoms": 80, "nearest_image_Å": 9.5}, "main": {"atoms": 170, "nearest_image_Å": 12.6, "matrix": [[-2, -2, -1], [-4, 1, 0], [1, -1, -2]], "k_point": [0.23, -0.188, -0.083]}, "large": {"atoms": 340, "nearest_image_Å": 16.3}}}, "notes_on_the_results": {"notes_with_values_in_HSE06_unless_they_name_another_method": ["Fe_Ga–S_O(+6) has a charge correction of 5.4 eV, so its energy is less sure.", "Fe_Ga–S_O(+6) fits a point charge poorly, so its correction may be off by 0.3 eV, by a rough estimate.", "Fe_Ga–S_O(+5) has a charge correction of 3.8 eV, so its energy is less sure.", "Fe_Ga–S_O(+5) fits a point charge poorly, so its correction may be off by 0.2 eV, by a rough estimate.", "Fe_Ga–S_O(+4) has a charge correction of 2.6 eV, so its energy is less sure.", "Fe_Ga–S_O(+5) has a state in which atoms of the host have joined or left their sites, which isn't counted, whether the host or a guest holds the further holes. It would lie under the less positive charges for a Fermi level below 1.24 eV. The state that is given lies 0.55 eV above it.", "Fe_Ga–S_O(+6) has a state in which atoms of the host have joined or left their sites, which isn't counted, whether the host or a guest holds the further holes. It would lie under the less positive charges for a Fermi level below 1.29 eV. The state that is given lies 1.51 eV above it.", "Fe_Ga–S_O(+7) has a state in which atoms of the host have joined or left their sites, which isn't counted, whether the host or a guest holds the further holes. It would lie under the less positive charges for a Fermi level below 0.55 eV.", "Fe_Ga(+1) has another spin within 0.1 eV, so its spin is undecided.", "S_O(+4) has a charge correction of 2.5 eV, so its energy is less sure.", "S_O(+4) has a state in which atoms of the host have joined or left their sites, which isn't counted, whether the host or a guest holds the further holes. It would lie under the less positive charges for a Fermi level below 1.31 eV. The state that is given lies 0.26 eV above it.", "S_O(+5) has a state in which atoms of the host have joined or left their sites, which isn't counted, whether the host or a guest holds the further holes. It would lie under the less positive charges for a Fermi level below 1.03 eV.", "S_O(+6) has a state in which atoms of the host have joined or left their sites, which isn't counted, whether the host or a guest holds the further holes. It would lie under the less positive charges for a Fermi level below 1.29 eV.", "In HSE06 the host traps a hole by itself, 0.24 eV from the band's edge, so a further one that a defect holds no more than 0.05 eV deeper isn't counted."]}, "run_times": ["search of many r²SCAN relaxations, four at a time, in the small cell, 13 runs (80 atoms): 842 to 4,700 s each on 16 vCPUs (AMD EPYC, Intel Xeon).", "r²SCAN relaxation, in the main cell, 110 runs: 52 to 597 s each on 8 vCPUs (AMD EPYC, Intel Xeon).", "HSE06 band edges, in the primitive cell (10 atoms): 16 s on 32 vCPUs (AMD EPYC).", "r²SCAN band edges, in the primitive cell, 2 runs (10 atoms): 4 to 44 s each on 32 vCPUs (AMD EPYC).", "HSE06 relaxation, in the main cell, 53 runs: 7 to 39 s each on one H100.", "r²SCAN relaxation, in the large cell: 58 s on 32 vCPUs (AMD EPYC).", "r²SCAN relaxation, in the large cell, 6 runs: 9 to 14 s each on one H100.", "PBE0 relaxation, in the main cell, 7 runs: 7 to 14 s each on one H100.", "PBE0 band edges, in the primitive cell (10 atoms): 13 s on 32 vCPUs (AMD EPYC)."]}